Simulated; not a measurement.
{"formula": "Cr4P3", "space_group": "Cmcm", "property": "relaxed structure and formation energy", "method": {"name": "r²SCAN", "program": "dft", "known_error": "On magnetic metals in our tests, it missed measured formation enthalpies by 0.08 eV per atom and volumes by 2% on average. Its competing phases and elements may have used any of our builds. Put on one zero, their energies agreed within 0.13 meV per atom in nine of ten, but about one magnetic run in fifty ended in another state."}, "notes": ["The hull is built from a list of measured and predicted phases of these elements, in the same method. Most of those were relaxed by a learned potential and then loosely by DFT, which in a few left the potential's cell as it was.", "In our tests the cohesive energies of 22 transition metals missed by 0.4 eV per atom on average, and a compound carries its elements' errors in proportion.", "The states at the Fermi level are averaged over about 0.1 eV.", "A label such as Cr1 counts that element's sites, in the structure's order.", "The formation energy is relative to antiferromagnetic bcc Cr and black P (measured enthalpies usually start from red P or else from white P, which lies higher).", "r²SCAN puts the magnetic metals Cr, Fe and Co too low in energy beside many of their compounds, so one that has been made can seem unstable, most of all where that element is among its competing phases. In our tests, the formation energies of CoSb, Co₂P, Zr₂Co, HfCo₂, FeGe, FeSi and Cr₃Si lay about 0.1 to 0.2 eV per atom above measured ones, but those of Pt's alloys with Cr or Fe (CrPt₃, FePt, FePt₃ and Fe₃Pt) lay about as far below.", "r²SCAN can give a metal moments that are too large, or that the real one lacks, and can choose the wrong order.", "r²SCAN's large moments on Cr made several metals' volumes over 5% too large in our tests."], "structure": {"cell": {"a": 3.436, "b": 12.792, "c": 17.348}, "sites": [["Cr", "4a", 0, 0, 0], ["Cr", "4c", 0, 0.0552, 0.25], ["Cr", "8f", 0, 0.2622, 0.1632], ["Cr", "8f", 0, 0.3378, 0.5297], ["Cr", "8f", 0, 0.4629, 0.1179], ["P", "4c", 0, 0.4201, 0.25], ["P", "4c", 0, 0.698, 0.25], ["P", "8f", 0, 0.0919, 0.1143], ["P", "8f", 0, 0.1583, 0.5735]], "relaxed_in": "r²SCAN", "before_relaxation": {"source": "a guess, made by putting other elements into another crystal's structure, and relaxing or resizing it with learned potentials", "space_group": "Cmcm", "cell": {"a": 3.193, "b": 12.971, "c": 17.259}, "sites": [["Cr", "4a", 0, 0, 0], ["Cr", "4c", 0, 0.0655, 0.25], ["Cr", "8f", 0, 0.2713, 0.1669], ["Cr", "8f", 0, 0.3323, 0.5302], ["Cr", "8f", 0, 0.4736, 0.1184], ["P", "4c", 0, 0.4286, 0.25], ["P", "4c", 0, 0.7022, 0.25], ["P", "8f", 0, 0.1048, 0.1186], ["P", "8f", 0, 0.1564, 0.5776]]}}, "values": {"formation_energy_eV_per_atom": -0.499, "energy_above_hull_meV_per_atom": 1, "cohesive_energy_eV_per_atom": 3.94, "band_gap_eV": 0.0, "states_at_fermi_level_per_eV_per_atom": 0.51, "unenhanced_sommerfeld_coefficient_mJ_per_K2_per_mol_of_atoms": 1.2, "density_g_per_cm3": 5.24, "volume_Å3_per_atom": 13.62, "magnetic_order": "antiferromagnetic", "kind_of_order_is_decided_in_this_method": true, "net_moment_μB_per_formula_unit": 0.0, "dimensions_of_bonding": 3, "is_polar": false, "nearest_neighbours_Å": {"Cr–P": 2.3}, "neighbours": {"Cr1": "4 P (2 at 2.30 and 2 at 2.39 Å) and 8 Cr (4 at 2.71 and 4 at 2.74 Å)", "Cr2": "6 P (2 at 2.40, 2 at 2.44 and 2 at 2.51 Å) and 6 Cr (2 at 3.05 and 4 at 3.10 Å) [CrP₆ octahedron, angles 82 to 98°]", "Cr3": "6 P at 2.34 to 2.53 Å and 3 Cr (1 at 2.69, 1 at 3.01 and 1 at 3.05 Å) [CrP₆ octahedron, angles 84 to 99°]", "Cr4": "5 P (1 at 2.42, 2 at 2.43 and 2 at 2.48 Å) and 6 Cr at 2.74 to 3.02 Å", "Cr5": "5 P (1 at 2.36, 2 at 2.38 and 2 at 2.44 Å) and 7 Cr at 2.69 to 3.10 Å", "P1 and P2": "6 Cr at 2.36 to 2.52 Å", "P3": "7 Cr at 2.30 to 2.43 Å", "P4": "8 Cr at 2.39 to 2.53 Å"}, "lowest_mixture_of_other_formulas": [{"formula": "CrP", "space_group": "Pnma", "share_of_atoms": 0.571, "formation_energy_eV_per_atom": -0.571, "structure_is_from": "the Materials Project"}, {"formula": "Cr2P", "space_group": "P-62m", "share_of_atoms": 0.429, "formation_energy_eV_per_atom": -0.406, "structure_is_from": "the Materials Project"}], "energy_above_that_mixture_meV_per_atom": 1}, "notes_on_the_results": {"notes": ["DFT reaches this structure both by itself and after a learned potential has taken the relaxation's first steps. No distortion of lower symmetry was looked for, except any that an order of spins or orbitals brings, so the crystal may be unstable against one.", "Through its 4 to 6 P, each Cr shares faces with 0 to 3 Cr, edges with 5 to 11 Cr, and corners with 10 to 16 Cr (Cr–P–Cr 123 to 155°).", "Another structure of this formula, one built by analogy with a form of Cr₄As₃, in space group C2/m, lies 2 meV per atom below the crystal, which counts as a tie, and its volume is about 2% larger."]}, "run_times": {"relaxation_and_ground_state": ["The learned potential PET-OMat, first guess at the structure, which DFT may not use (28 atoms): 11 s on 4 vCPUs (AMD EPYC).", "r²SCAN single point, with its SCF unconverged, 2 runs (28 atoms, 40 k-points, spin-polarised): 8.4 to 8.5 min each on 4 vCPUs (Intel Xeon).", "r²SCAN single point, with its SCF unconverged, 4 runs (28 atoms, 160 k-points, spin-polarised, light settings): 7.3 to 51 min each on 16 vCPUs, summing to 78 min.", "r²SCAN single point, 7 runs (28 atoms, spin-polarised): from 55 s (160 k-points, light settings) to 4.5 min (40 k-points) on 16 vCPUs, summing to 22 min.", "r²SCAN single point, 13 runs (28 atoms, 160 k-points, spin-polarised, light settings): 4.8 to 13 min each on 32 vCPUs (Intel Xeon), summing to 98 min.", "r²SCAN relaxation, 22 runs (spin-polarised): from 33 s (28 atoms, 225 k-points, 3 steps) to 4.9 min (28 atoms, 225 k-points, 14 steps) on 16 vCPUs, summing to 53 min.", "r²SCAN single point, 181 runs: from 7 s (28 atoms, 160 k-points, light settings) to 6.3 min (56 atoms, 80 k-points, spin-polarised, light settings) on 16 vCPUs, summing to 3.3 h.", "r²SCAN single point with band energies (56 atoms, 120 k-points, bands at 94 k-points, spin-polarised): 3.8 min on 16 vCPUs (Intel Xeon).", "Together these used 148 vCPU-hours."]}}